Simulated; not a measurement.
{"material": "amorphous SiO₂/largely crystalline HfO₂ with an oxide layer of 50% Sn and 50% Te", "family": "dipole layers between amorphous silica and largely crystalline hafnia", "design": {"dopant": "Sn", "codopant": "Te", "share": 50}, "added_cations_1e14_per_cm2": {"Sn": 3.63, "Te": 3.63}, "method": "Learned potentials made this structure. NEP89 quenched the two films, and PET-MAD relaxed them, and then, with every mass set to 25 u, melted the middle of the stack at 5000 K, held it at 3200 K for 4.5 ps, cooled it to 1400 K in 9 ps and then to 100 K, and relaxed it. r²SCAN at 500 eV (PAW, Γ point, dipole correction) then relaxed it for up to 12 steps, towards 0.12 eV/Å. Atoms tagged 0 stayed where the potentials put them, and those tagged 2 moved as one body. The undoped stacks' and crystalline oxides' values were calculated beforehand in the DFT code, with the same PAW files. A threshold shift is the vacuum step of a blank, which is the same stack with a layer of HfO₂, less this stack's.", "check_against_measurements": "This method missed its check: for six elements, differences between mean shifts were 0.32 V off, where 0.25 was allowed and predicting no change gives 0.44. That supports a large change's direction, and not its size. The other quantities are unchecked. No measured shift was compared for Sn. No measured shift was compared for Te.", "limits": "There is no silicon channel, gate metal or fixed charge, and the layer was put at the interface by hand. The potentials have no explicit long-range electrostatics. PET-MAD's energies favour large dipoles more than r²SCAN's do, so it probably exaggerates differences between layers. The slab's free faces can set its gap. The melt's height is fixed by an assumed volume for each oxide, which the added thickness mostly repeats.", "note": "This is one small glass. Its step scatters from glass to glass by 0.6 to 1.2 V, depending on the layer, so only the mean of many is a prediction. A state's shares are as the DFT code divides it among the atoms, and another division would give other shares.", "zero_of_the_shifts": "The blank only adds HfO₂ to HfO₂, which should shift nothing, yet its vacuum step lies 0.26 ± 0.05 V from that of the stack with no layer, for an unknown cause. So the zero of these shifts is unsure by about that much, and those from the blank were mostly more negative than the measured ones.", "threshold_shift_of_all_cells_V": {"mean": -0.39, "standard_error": 0.078, "cells": 126, "mean_from_the_stack_with_no_layer": -0.134}, "r2SCAN": {"vacuum_step_hafnia_less_silica_eV": -0.859, "slab_gap_eV": 3.467, "highest_filled_state_shares": {"O": 0.93, "Si": 0.0, "Hf": 0.06, "Sn": 0.0, "Te": 0.01}, "lowest_empty_state_shares": {"O": 0.5, "Si": 0.01, "Hf": 0.05, "Sn": 0.24, "Te": 0.2}, "threshold_shift_V": -0.11, "largest_force_left_eV_per_angstrom": 0.091, "dopants": {"Sn": {"effective_coordination_number": 5.24, "oxygen_bond_angstrom": 2.041, "share_of_its_oxygens_on_Si": 0.29, "share_of_its_oxygens_on_Hf": 0.48}, "Te": {"effective_coordination_number": 2.92, "oxygen_bond_angstrom": 1.885, "share_of_its_oxygens_on_Si": 0.17, "share_of_its_oxygens_on_Hf": 0.42}}, "Si_O_Si_bridges": 45, "oxygens_on_one_Si": 7, "O_O_bonds": 0}, "structure_from_the_learned_potentials": {"cell_angstrom": [10.5, 10.5, 30.0], "elements": "O O O Si O O Si O O Si Si Si O O Si Si O Si O Si O Si Si Si O O Si O Si O O O Si Si O O Si O O Si O O Si O O O O O O O O O O Si O Si Si O O Si O O O O O O O O Si O O O O Hf Hf O O O O O O O O Hf Hf O O Hf O O O Hf O O O O Hf Hf O O O O Hf O Hf O O O Hf O Hf Hf O O O O O Hf Hf Hf O O O Hf Hf O O Hf O Hf O O O Hf O Hf O O O O Hf O Hf O O O O Sn O O O O Te O Sn O O O Te O Te O Sn Sn Te O O O", "tags": "011011110011110001000010000011011101011110111101000011001110011110001010212112212221211212111111112222111222212212111221122122111222221121122211111111111111111111111111", "positions_angstrom": [[9.99, 1.163, 5.498], [6.98, 1.078, 11.018], [5.077, 7.216, 18.877], [6.334, 0.602, 7.288], [10.245, 8.116, 9.427], [8.041, 5.317, 12.89], [7.717, 4.027, 13.836], [3.497, 0.132, 14.51], [8.33, 4.993, 7.99], [7.31, 4.896, 9.254], [0.17, 1.679, 9.363], [3.638, 7.678, 9.455], [8.305, 9.379, 10.633], [0.67, 2.97, 10.174], [10.016, 8.405, 7.878], [2.273, 7.023, 7.108], [2.165, 5.665, 6.21], [7.822, 6.467, 11.803], [5.89, 4.426, 8.574], [10.462, 2.546, 6.287], [2.137, 4.033, 8.279], [7.879, 7.685, 6.064], [3.994, 3.766, 12.055], [8.198, 4.75, 6.374], [9.816, 9.944, 7.378], [5.176, 10.099, 6.736], [4.969, 8.501, 6.958], [7.59, 0.715, 6.269], [6.811, 2.661, 11.312], [7.451, 6.145, 10.241], [8.616, 7.689, 7.502], [2.425, 0.174, 12.103], [0.002, 3.178, 14.038], [9.664, 8.538, 10.866], [2.608, 6.528, 8.633], [7.589, 3.607, 10.246], [9.007, 10.452, 6.053], [0.144, 4.063, 12.678], [3.171, 3.689, 10.639], [7.885, 0.285, 9.975], [4.322, 7.396, 13.48], [3.49, 7.952, 6.513], [4.983, 6.648, 12.156], [9.196, 7.313, 11.804], [9.218, 1.155, 9.792], [7.396, 2.829, 12.803], [8.546, 9.016, 5.301], [9.028, 3.512, 14.64], [6.987, 0.029, 8.653], [0.841, 7.789, 7.157], [8.214, 6.169, 5.531], [1.482, 3.083, 5.926], [4.234, 6.988, 10.779], [1.747, 9.972, 10.803], [6.249, 7.796, 6.22], [5.566, 3.624, 7.175], [1.819, 4.074, 9.875], [6.49, 7.293, 12.262], [1.248, 0.485, 9.627], [2.477, 4.132, 6.694], [10.492, 2.224, 7.87], [5.224, 2.782, 11.401], [0.424, 9.301, 11.518], [2.727, 8.921, 10.001], [5.067, 5.052, 12.276], [5.664, 2.043, 7.488], [4.088, 3.887, 6.547], [4.992, 8.235, 8.547], [1.215, 5.228, 12.341], [6.736, 4.058, 6.127], [1.257, 5.409, 10.72], [9.41, 3.754, 5.944], [3.579, 0.428, 22.685], [9.036, 0.484, 20.642], [2.166, 5.684, 23.17], [5.673, 1.674, 14.878], [2.385, 9.155, 20.945], [8.787, 2.186, 24.65], [8.789, 9.182, 24.651], [0.122, 4.091, 18.926], [1.051, 0.435, 22.885], [6.302, 3.936, 22.885], [0.729, 9.186, 24.697], [6.408, 5.56, 19.435], [10.083, 0.434, 24.277], [2.343, 5.735, 21.028], [7.815, 3.983, 19.081], [2.167, 9.184, 23.171], [6.624, 2.159, 17.124], [8.788, 5.686, 24.652], [4.223, 7.793, 16.143], [9.297, 3.872, 20.466], [7.633, 2.128, 21.044], [1.097, 3.652, 15.142], [7.686, 9.159, 21.046], [5.356, 3.534, 19.758], [3.82, 7.4, 20.566], [6.708, 2.177, 19.199], [8.83, 7.429, 22.693], [3.537, 9.182, 24.643], [8.831, 0.43, 22.694], [0.729, 2.186, 24.698], [6.441, 9.168, 19.31], [2.558, 7.492, 18.905], [1.088, 5.703, 19.264], [6.303, 0.437, 22.885], [3.578, 3.932, 22.687], [1.05, 3.934, 22.882], [4.83, 7.434, 24.272], [10.434, 7.349, 18.946], [7.419, 9.186, 23.178], [2.165, 2.186, 23.17], [10.196, 9.339, 20.456], [5.977, 2.185, 24.698], [3.872, 4.918, 15.703], [6.01, 9.582, 14.591], [10.213, 5.706, 20.84], [4.83, 0.434, 24.271], [10.083, 3.934, 24.276], [6.796, 0.35, 16.128], [7.841, 0.354, 19.001], [1.052, 7.434, 22.884], [6.304, 7.436, 22.887], [3.659, 4.072, 20.57], [4.83, 3.934, 24.271], [5.977, 5.684, 24.699], [4.944, 5.719, 20.889], [3.789, 6.238, 17.45], [10.182, 2.038, 20.526], [7.417, 2.186, 23.177], [3.536, 2.183, 24.641], [3.538, 5.686, 24.642], [0.73, 5.684, 24.697], [10.083, 7.434, 24.276], [2.862, 2.197, 20.923], [9.026, 7.399, 20.538], [3.58, 7.43, 22.686], [4.918, 9.087, 20.682], [0.273, 9.702, 17.476], [8.828, 3.933, 22.694], [7.418, 5.685, 23.179], [5.977, 9.187, 24.698], [3.651, 0.34, 20.543], [1.527, 1.006, 16.021], [5.291, 0.744, 19.54], [6.174, 9.52, 17.343], [2.977, 4.791, 18.776], [5.336, 3.514, 16.18], [6.557, 4.393, 14.876], [1.06, 6.377, 13.502], [0.171, 1.628, 13.616], [3.699, 2.601, 13.292], [9.922, 8.908, 16.017], [7.578, 7.396, 19.111], [1.597, 0.378, 14.021], [3.876, 2.278, 17.09], [1.822, 6.255, 16.703], [7.692, 5.725, 21.058], [5.604, 7.758, 14.918], [8.69, 10.33, 15.769], [4.722, 0.969, 13.347], [0.589, 9.249, 14.589], [2.068, 5.361, 14.954], [1.183, 9.0, 19.152], [2.1, 1.868, 17.527], [5.562, 5.054, 17.543], [2.435, 0.23, 18.786], [2.712, 4.721, 12.864]]}, "structure_after_r2SCAN": {"cell_angstrom": [10.5, 10.5, 30.0], "elements": "O O O Si O O Si O O Si Si Si O O Si Si O Si O Si O Si Si Si O O Si O Si O O O Si Si O O Si O O Si O O Si O O O O O O O O O O Si O Si Si O O Si O O O O O O O O Si O O O O Hf Hf O O O O O O O O Hf Hf O O Hf O O O Hf O O O O Hf Hf O O O O Hf O Hf O O O Hf O Hf Hf O O O O O Hf Hf Hf O O O Hf Hf O O Hf O Hf O O O Hf O Hf O O O O Hf O Hf O O O O Sn O O O O Te O Sn O O O Te O Te O Sn Sn Te O O O", "tags": "011011110011110001000010000011011101011110111101000011001110011110001010212112212221211212111111112222111222212212111221122122111222221121122211111111111111111111111111", "positions_angstrom": [[9.99, 1.163, 5.498], [6.968, 1.097, 10.991], [5.25, 7.292, 18.707], [6.334, 0.602, 7.288], [10.252, 8.137, 9.425], [8.104, 5.327, 12.814], [7.786, 4.054, 13.775], [3.544, 0.144, 14.451], [8.33, 4.993, 7.99], [7.31, 4.896, 9.254], [0.18, 1.681, 9.36], [3.636, 7.683, 9.443], [8.313, 9.399, 10.638], [0.695, 2.959, 10.178], [10.016, 8.405, 7.878], [2.273, 7.023, 7.108], [2.165, 5.665, 6.21], [7.857, 6.491, 11.76], [5.89, 4.426, 8.574], [10.462, 2.546, 6.287], [2.137, 4.033, 8.279], [7.879, 7.685, 6.064], [4.006, 3.805, 12.041], [8.198, 4.75, 6.374], [9.816, 9.944, 7.378], [5.176, 10.099, 6.736], [4.969, 8.501, 6.958], [7.59, 0.715, 6.269], [6.85, 2.677, 11.305], [7.464, 6.163, 10.209], [8.616, 7.689, 7.502], [2.438, 0.223, 12.06], [0.042, 3.218, 14.026], [9.68, 8.575, 10.86], [2.608, 6.528, 8.633], [7.617, 3.612, 10.226], [9.007, 10.452, 6.053], [0.181, 4.076, 12.648], [3.202, 3.702, 10.613], [7.888, 0.297, 9.969], [4.377, 7.476, 13.426], [3.49, 7.952, 6.513], [5.01, 6.682, 12.126], [9.228, 7.336, 11.781], [9.227, 1.158, 9.787], [7.511, 2.825, 12.764], [8.546, 9.016, 5.301], [9.075, 3.578, 14.63], [6.987, 0.029, 8.653], [0.841, 7.789, 7.157], [8.214, 6.169, 5.531], [1.482, 3.083, 5.926], [4.249, 6.996, 10.754], [1.764, 9.995, 10.78], [6.249, 7.796, 6.22], [5.566, 3.624, 7.175], [1.833, 4.073, 9.872], [6.527, 7.311, 12.223], [1.257, 0.486, 9.588], [2.477, 4.132, 6.694], [10.492, 2.224, 7.87], [5.271, 2.838, 11.429], [0.437, 9.342, 11.504], [2.73, 8.928, 9.985], [5.083, 5.089, 12.264], [5.664, 2.043, 7.488], [4.088, 3.887, 6.547], [4.992, 8.235, 8.547], [1.229, 5.255, 12.31], [6.736, 4.058, 6.127], [1.265, 5.415, 10.688], [9.41, 3.754, 5.944], [3.783, 0.522, 22.492], [9.23, 0.582, 20.449], [2.37, 5.778, 22.976], [5.714, 1.728, 14.748], [2.57, 9.249, 20.76], [8.991, 2.28, 24.456], [8.993, 9.276, 24.457], [0.279, 4.177, 18.708], [1.255, 0.529, 22.691], [6.506, 4.03, 22.692], [0.933, 9.28, 24.503], [6.584, 5.646, 19.249], [10.287, 0.528, 24.084], [2.532, 5.83, 20.831], [7.991, 4.066, 18.878], [2.371, 9.278, 22.977], [6.729, 2.223, 16.953], [8.992, 5.78, 24.459], [4.29, 7.919, 16.033], [9.471, 3.964, 20.267], [7.835, 2.229, 20.849], [1.147, 3.713, 15.109], [7.872, 9.252, 20.852], [5.533, 3.621, 19.56], [4.002, 7.485, 20.39], [6.894, 2.267, 19.016], [9.034, 7.523, 22.499], [3.741, 9.276, 24.45], [9.035, 0.524, 22.5], [0.933, 2.279, 24.504], [6.614, 9.266, 19.15], [2.732, 7.599, 18.731], [1.246, 5.786, 19.038], [6.507, 0.531, 22.691], [3.782, 4.026, 22.493], [1.254, 4.028, 22.688], [5.035, 7.528, 24.078], [10.6, 7.459, 18.754], [7.623, 9.28, 22.984], [2.369, 2.28, 22.976], [10.388, 9.424, 20.312], [6.181, 2.279, 24.505], [3.948, 5.006, 15.579], [6.084, 9.656, 14.444], [10.399, 5.793, 20.63], [5.034, 0.528, 24.077], [10.287, 4.028, 24.082], [6.909, 0.42, 15.961], [8.018, 0.445, 18.817], [1.256, 7.528, 22.69], [6.508, 7.53, 22.693], [3.848, 4.167, 20.386], [5.035, 4.028, 24.077], [6.181, 5.778, 24.505], [5.137, 5.805, 20.709], [3.932, 6.328, 17.306], [10.38, 2.132, 20.341], [7.621, 2.28, 22.983], [3.74, 2.277, 24.447], [3.742, 5.78, 24.448], [0.934, 5.777, 24.503], [10.287, 7.528, 24.082], [3.056, 2.289, 20.728], [9.204, 7.486, 20.348], [3.784, 7.524, 22.492], [5.092, 9.178, 20.504], [0.35, 9.818, 17.391], [9.032, 4.027, 22.5], [7.622, 5.779, 22.985], [6.181, 9.281, 24.504], [3.832, 0.434, 20.361], [1.584, 1.1, 15.96], [5.471, 0.834, 19.368], [6.325, 9.583, 17.169], [3.142, 4.865, 18.598], [5.398, 3.576, 16.062], [6.585, 4.449, 14.747], [1.069, 6.412, 13.456], [0.186, 1.663, 13.616], [3.682, 2.613, 13.242], [10.015, 8.954, 15.972], [7.758, 7.496, 18.92], [1.646, 0.442, 13.991], [3.954, 2.346, 16.92], [1.903, 6.311, 16.646], [7.888, 5.802, 20.853], [5.676, 7.853, 14.828], [8.8, 10.352, 15.633], [4.727, 0.997, 13.272], [0.694, 9.286, 14.565], [2.111, 5.417, 14.895], [1.359, 9.095, 18.995], [2.198, 1.972, 17.433], [5.694, 5.146, 17.366], [2.584, 0.323, 18.616], [2.737, 4.767, 12.826]]}, "run_times": ["melt and quench of 2 cells with the learned potential PET-MAD, 64 runs (168 atoms): 2,907 to 5,144 s each on 4 vCPUs (AMD EPYC).", "r²SCAN relaxation, 128 runs (168 atoms): 144 to 926 s each on 16 vCPUs (AMD EPYC, Intel Xeon).", "HSE06 single point, 4 runs (168 atoms): 432 to 620 s each on 16 vCPUs (AMD EPYC)."]}